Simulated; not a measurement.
{"formula": "Co5RhO8", "space_group": "R-3m", "property": "electronic permittivity and Born charges", "method": {"name": "HSE06 perturbation theory, with the ions held, on the structure from r²SCAN+U (U = 2.3 eV on Co), in its magnetic order", "program": "dft", "known_error": "In our tests of HSE06 on 15 magnetic insulators, beside four in which it gave no value or didn't finish, the electronic permittivity was typically 6% from the measured one, and no crystal's mean error was much over 10%, except in two compounds of Eu, whose values were 20 and 51% too high."}, "notes": ["The indices and the reflectance, at normal incidence, hold well below the gap and above the vibrations, and the polarisability is by Clausius and Mossotti's relation. A single permittivity is a mean over directions, and the single index and the reflectance follow from the mean electronic permittivity. The principal indices are listed lowest first, and the birefringence is their spread.", "Tensors have x along a and y in the plane of a and b, and a Born tensor is that of the atom at its site's listed position, with a row for each direction of the field. An element's sites are numbered in the structure's order.", "The structure's stability wasn't tested in HSE06.", "The remaining notes are on the crystal's structure and ground state.", "In our tests on oxides, the gap in r²SCAN with a U missed measured ones by 0.5 eV on average, and was about as often too wide as too narrow.", "r²SCAN+U can choose the wrong magnetic order, or give one to a crystal that really has none."], "values": {"electronic_permittivity": 5.95, "refractive_index": 2.44, "principal_refractive_indices": [2.423, 2.423, 2.472], "birefringence": 0.05, "reflectance_below_the_gap": 0.175, "electronic_polarisability_Å3_per_formula_unit": 20.5, "electronic_permittivity_tensor": [[5.87, 0, 0], [0, 5.87, 0], [0, 0, 6.11]], "born_charges_e": [{"site": "Co1", "mean": 2.39, "tensor": [[2.38, 0, 0], [0, 2.38, 0], [0, 0, 2.41]]}, {"site": "Co2", "mean": 2.66, "tensor": [[2.16, 0, 0], [0, 3.6, -0.6], [0, -0.69, 2.21]]}, {"site": "Rh", "mean": 2.65, "tensor": [[1.89, 0, 0], [0, 1.89, 0], [0, 0, 4.18]]}, {"site": "O1", "mean": -1.91, "tensor": [[-1.92, 0, 0], [0, -1.92, 0], [0, 0, -1.89]]}, {"site": "O2", "mean": -1.93, "tensor": [[-1.9, -0.02, -0.06], [-0.02, -1.92, 0.03], [-0.07, 0.04, -1.97]]}]}, "structure": {"cell": {"a": 5.742, "c": 14.481}, "sites": [["Co", "6c", 0, 0, 0.3736], ["Co", "9d", 0.5, 0, 0.5], ["Rh", "3a", 0, 0, 0], ["O", "6c", 0, 0, 0.2366], ["O", "18h", 0.152, 0.848, 0.0929]], "relaxed_in": "r²SCAN+U (U = 2.3 eV on Co)", "starting_structure": "a guess, made by putting other elements into another crystal's structure, and relaxing or resizing it with learned potentials"}, "ground_state": {"method": "r²SCAN+U", "program": "dft", "energy_above_hull_meV_per_atom": 3, "magnetic_order": "antiferromagnetic"}, "run_times": {"this_property": ["HSE06 single point (28 atoms, 25 k-points, spin-polarised): 5.1 min on 16 vCPUs (Intel Xeon).", "HSE06 DFPT permittivity and Born charges with their ground state (28 atoms, 25 k-points, further k-points of its own for the field's response, spin-polarised): 10 min on 32 vCPUs (Intel Xeon).", "Together these used 6.7 vCPU-hours."]}}